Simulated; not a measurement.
{"about": "The threshold displacement energy is the least kinetic energy that one atom of a crystal has to be given for a defect to be left behind. It decides which ions and electrons damage the crystal in plasma etching, ion implantation and electron microscopy, and it depends strongly on the direction of the kick.", "case": "Sb, bonded to 4 Al, in AlSb (zinc blende structure), kicked in one direction (about 3° off [1 1 0], 33° from pointing at a bonded neighbour)", "series": ["Displacing Sb, bonded to 4 Al, in AlSb (zinc blende structure), as the kick's direction (indexed in cubic axes) changes", "Displacing an atom X, bonded to 4 A, in crystals AX of the zinc blende structure, with the kick's direction fixed (about 3° off [1 1 0], 33° from pointing at a bonded neighbour), as the crystal changes"], "method": "Born–Oppenheimer molecular dynamics in r²SCAN, in VASP (plane waves to 300 eV, the PAW files Al, Sb, one mean-value k-point, no spin, and Gaussian smearing of 0.1 eV), in a cell of 144 atoms at the lattice constants of r²SCAN. One atom of the relaxed crystal is given the kick, and our own velocity Verlet integrator moves the atoms on VASP's forces. Friction on the half of the atoms that lie farthest from the kick stands in for the rest of the crystal. A trajectory ends once every atom is back on a site of its own element, though not necessarily its first one, or once the damage has stopped changing. What is left is then relaxed, and counts as damage if an atom is still out of place and the cell lies over 0.5 eV above the perfect one. The kick is raised in strides of 20%, or more while no atom gets far, and the first stride that leaves damage is halved. Where an atom first went over 1.8 bonds and came back, at under two thirds of the threshold, the kicks 9.5% on either side are tried too.", "limits": "The nuclei are classical and start at rest, with no thermal or zero-point motion, which would blur the threshold. The electrons stay in their lowest state without spin, so excited states and doping play no part. The cell as a whole is neutral, though a vacancy and an interstitial in it can take opposite charges. Damage counts as lasting if it's still there at the end, however small the barrier to its healing, so much of it may not survive at room temperature. A stronger kick doesn't always leave more damage, and a narrow window of damage can be missed between the kicks that were tried, or below them.", "tests_of_the_method": "The cell's size, the friction and the rules for ending a trajectory were tested without DFT, on 180 thresholds in eight classical models of Si, diamond, SiC, GaN, CdTe, quartz and MgO, against longer runs in cells of about 4,000 atoms with no friction, and with the damage relaxed in both. Of the thresholds for any damage, 60% were the same and 86% within 20%, but 8% differed by over a factor of 1.5, and those for a vacancy and an interstitial did about as well. In the same models a search in steps of 9.5% found a lower window of damage in a tenth of the cases, a median 30% lower. The PAW files' errors at short range are from two free atoms' energy in r²SCAN, in VASP at 400 eV, less that with all electrons, in PySCF. Of 24 relaxed vacancy–interstitial pairs that were drawn at random (in Al2O3, AlN, GaAs, Ge, MgO, Si3N4, SiC, SiGe, SiO2), and run for 0.5 ps at about 250 K, 24 lasted. ", "lab_check": "In tetrahedral semiconductors this method passed its check against measurements. It sets r²SCAN's least threshold for a vacancy and an interstitial, over 10 to 16 directions, against one study's least threshold for each atom, as measured by irradiation with electrons: Si in Si, 10.4 against 12.9 eV (−19%, Loferski and Rappaport, Phys. Rev. 111, 432 (1958)); Ge in Ge, 9.52 against 14.5 eV (−34%, Loferski and Rappaport, Phys. Rev. 111, 432 (1958)); C in diamond, 31.1 against 35 eV (−11%, Phys. Rev. B 14, 3690 (1976)); C in SiC (3C), 18 against 21 eV (−14%, Limoge, C. R. Physique 9, 370 (2008)); As in GaAs, 10.4 against 10 eV (+4%, Barry et al., IEEE Trans. Nucl. Sci. 37, 1726 (1990)); P in InP, 10.4 against 8 eV (+30%, Massarani and Bourgoin, Phys. Rev. B 34, 2470 (1986)); Ga in GaN, 23.7 against 19 eV (+25%, IEEE Trans. Nucl. Sci. (2002)). The median error is 19%, against a pass mark of 25%. Of the 13 pairs whose measured values differ by a factor of 1.5 or more, 11 are in the right order, against a mark of 80%, and the error in their log ratios is 32% of those ratios' size, against a mark of 50%. Our rule for an empty site was changed after InP's first results had been seen. That is 7 of the 14 atoms that were planned, and the rest were left out for their cost and their little use in chips. Indium in InP wasn't among them, as its two measurements disagree (3 to 4 eV, and 6.7), but our 10.4 eV is at least 55% over both, and with 6.7 the pairs' order would just miss its mark. Our damage may be among any element and has to last only a picosecond or less, whereas a measurement is put down to one element, and sees only defects that last far longer.", "crystal_in_r²SCAN": {"name": "AlSb (zinc blende structure)", "axes_in_which_directions_are_indexed_Å": {"a": [6.181, 0.0, 0.0], "b": [0.0, 6.181, 0.0], "c": [0.0, 0.0, 6.181]}, "volume_per_atom_Å³": 29.52, "masses_Da": {"Al": 26.98, "Sb": 121.76}, "shortest_distance_between_the_supercell's_images_Å": 18.0, "the_struck_atom's_bonds_Å": {"Al": [2.68, 2.68, 2.68, 2.68]}, "the_struck_atom's_Bader_charge": -1.7, "mean_Bader_charges": {"Al": 1.7, "Sb": -1.7}}, "direction": {"name": "about 3° off [1 1 0], 33° from pointing at a bonded neighbour", "unit_vector": [0.73, 0.683, -0.04], "atoms_near_its_line": [{"element": "Al", "ahead_Å": 2.24, "aside_Å": 1.46}, {"element": "Sb", "ahead_Å": 4.36, "aside_Å": 0.23}, {"element": "Al", "ahead_Å": 4.38, "aside_Å": 2.67}]}, "threshold_displacement_energy_in_r²SCAN": {"for_any_lasting_damage": {"eV": 19.7, "between_eV": [18.8, 20.6]}, "for_a_vacancy_and_an_interstitial": {"eV": 26.0, "between_eV": [24.8, 27.1]}, "about": "Each is the middle of the two kicks that it lies between. The second needs an empty site: one that is left over when as many sites as possible are each given an atom of their own, within 0.8 of their shortest bond, or 0.65 for an atom of another element that has a nearer site. The second is usually sought up to three times the first, or 153 eV. The first also counts switched bonds and swapped atoms, if they cost over 0.5 eV. Either counts damage among any of the crystal's elements, and not only the struck one."}, "kicks_tried_in_r²SCAN": [{"kick_eV": 6.91, "outcome": "no damage: the crystal healed", "farthest_move_of_the_struck_atom_Å": 1.94, "most_kinetic_energy_of_another_atom_eV": 1.4, "fs": 275, "steps": 63, "drift_in_energy_as_percent_of_the_kick": 0.4}, {"kick_eV": 8.29, "outcome": "no damage: the crystal healed", "farthest_move_of_the_struck_atom_Å": 2.14, "most_kinetic_energy_of_another_atom_eV": 1.7, "fs": 324, "steps": 76, "drift_in_energy_as_percent_of_the_kick": 0.4}, {"kick_eV": 9.95, "outcome": "no damage: the crystal healed", "farthest_move_of_the_struck_atom_Å": 2.32, "most_kinetic_energy_of_another_atom_eV": 2.0, "fs": 530, "steps": 123, "drift_in_energy_as_percent_of_the_kick": 0.0}, {"kick_eV": 11.9, "outcome": "no damage: the crystal healed", "farthest_move_of_the_struck_atom_Å": 2.46, "most_kinetic_energy_of_another_atom_eV": 2.4, "fs": 563, "steps": 138, "drift_in_energy_as_percent_of_the_kick": 0.1}, {"kick_eV": 14.3, "outcome": "no damage: the crystal healed", "farthest_move_of_the_struck_atom_Å": 2.62, "most_kinetic_energy_of_another_atom_eV": 2.8, "fs": 670, "steps": 160, "drift_in_energy_as_percent_of_the_kick": -0.2}, {"kick_eV": 17.2, "outcome": "no damage: the crystal healed", "farthest_move_of_the_struck_atom_Å": 3.35, "most_kinetic_energy_of_another_atom_eV": 4.2, "fs": 966, "steps": 220, "drift_in_energy_as_percent_of_the_kick": -0.1}, {"kick_eV": 18.8, "outcome": "no damage: the crystal healed", "farthest_move_of_the_struck_atom_Å": 3.33, "most_kinetic_energy_of_another_atom_eV": 5.1, "fs": 908, "steps": 214, "drift_in_energy_as_percent_of_the_kick": -0.4}, {"kick_eV": 20.6, "outcome": "damage with no empty site (atoms between sites or sharing one: 1 Al and 1 Sb)", "farthest_move_of_the_struck_atom_Å": 3.4, "most_kinetic_energy_of_another_atom_eV": 6.1, "fs": 1905, "steps": 422, "drift_in_energy_as_percent_of_the_kick": -0.6}, {"kick_eV": 24.8, "outcome": "damage with no empty site (atoms on another element's site: 1 Al and 1 Sb)", "farthest_move_of_the_struck_atom_Å": 3.53, "most_kinetic_energy_of_another_atom_eV": 8.5, "fs": 1548, "steps": 371, "drift_in_energy_as_percent_of_the_kick": -0.2}, {"kick_eV": 27.1, "outcome": "damage (empty sites: 1 Sb; atoms midway into an empty site, as part of a split vacancy: 1 Al; atoms between sites or sharing one: 1 Al; atoms on another element's site: 1 Sb)", "farthest_move_of_the_struck_atom_Å": 3.57, "most_kinetic_energy_of_another_atom_eV": 9.9, "fs": 1595, "steps": 386, "drift_in_energy_as_percent_of_the_kick": -0.4}, {"kick_eV": 29.7, "outcome": "damage (empty sites: 1 Al; atoms between sites or sharing one: 1 Al)", "farthest_move_of_the_struck_atom_Å": 3.57, "most_kinetic_energy_of_another_atom_eV": 11.5, "fs": 2023, "steps": 463, "drift_in_energy_as_percent_of_the_kick": -0.8}], "course_of_the_weakest_damaging_kick_in_r²SCAN": {"kick_eV": 20.6, "columns": ["fs", "the struck atom's distance from its site, Å", "its kinetic energy, eV", "the cell's potential energy, eV"], "rows": [[6.95, 0.4, 19.84, 0.75], [10.99, 0.62, 18.65, 1.82], [15.18, 0.84, 16.97, 3.07], [24.25, 1.28, 13.49, 4.17], [35.45, 1.77, 11.09, 5.35], [51.28, 2.35, 5.71, 10.13], [76.03, 2.72, 1.06, 10.2], [114.02, 2.88, 0.52, 13.21], [172.03, 3.02, 0.06, 15.14], [258.18, 3.3, 0.42, 15.62], [383.34, 3.15, 0.06, 13.62], [576.26, 2.83, 0.96, 10.59], [862.86, 2.31, 0.53, 8.06], [1291.1, 2.54, 0.04, 8.03]], "highest_potential_energy": {"eV": 16.18, "as_percent_of_the_kick": 79, "fs": 295.7, "the_struck_atom's_distance_from_its_site_Å": 3.4}, "most_kinetic_energy_of_another_atom": {"element": "Sb", "eV": 6.08, "fs": 76.0}, "closest_approaches_Å": {"Al–Al": 2.09, "Al–Sb": 2.1, "Sb–Sb": 2.14}, "error_of_the_PAW_files_for_two_free_atoms_that_close_as_percent_of_the_kick": {"Al–Sb": 0.1, "Sb–Sb": -0.2}}, "what_it_leaves_in_r²SCAN": {"kick_eV": 20.6, "the_struck_atom_ends": "between sites, 2.2 Å from its start", "empty_sites": [], "atoms_out_of_place": 2, "those_atoms": [{"atom": "another Al (number 50)", "moved_Å": 2.25, "nearest_site": "Sb", "from_that_site_Å": 1.36, "neighbours_Å": [["Sb", 2.57], ["Al", 2.58], ["Al", 2.58], ["Sb", 2.86]]}, {"atom": "the struck Sb (number 1)", "moved_Å": 2.18, "nearest_site": "Al", "from_that_site_Å": 1.45, "neighbours_Å": [["Al", 2.57], ["Al", 2.85], ["Sb", 2.86], ["Sb", 2.86]]}], "atoms_that_took_a_like_atom's_site": 0, "stored_as_percent_of_the_kick": 18}, "energies_by_method": {"about": "Single points in VASP, without spin, on the r²SCAN structures from the kick of 20.6 eV, each less the perfect cell's energy in the same method. They show how far the methods agree on the energies behind the threshold, and aren't thresholds themselves.", "potential_energy_of_its_highest_frame": {"r²SCAN": {"eV": 16.18}, "PBEsol": {"eV": 13.52, "percent_over_r²SCAN": -16.4}, "RPBE": {"eV": 14.02, "percent_over_r²SCAN": -13.3}, "HSE06": {"eV": 16.75, "percent_over_r²SCAN": 3.5}, "with_other_settings": {"r²SCAN on four k-points": {"eV": 16.07, "percent_over_r²SCAN": -0.7}, "r²SCAN at 500 eV, with the PAW files Al_GW, Sb_d_GW": {"eV": 16.25, "percent_over_r²SCAN": 0.4}}, "the_methods_agree_on_its_sign": true}, "spin": "In r²SCAN, a start from parallel moments on the atoms around the damage finds no lower state with spin."}, "projectiles_from_r²SCAN's_threshold_for_any_damage": {"about": "The least energy with which each could hand a free atom of this element 19.7 eV, in one head-on collision. These aren't a real ion's thresholds: it loses energy on its way in and pushes on several atoms at once, but in a compound can hand on more by way of another element's atom.", "ions_eV": {"H": 605.0, "He": 160.0, "B": 65.8, "F": 42.2, "Ar": 26.5, "As": 20.9, "Xe": 19.7}, "electron_keV": 663.0}, "structures": {"about": "Lengths are in Å, positions are Cartesian, and atoms are counted from 0.", "primitive_cell": {"symbols": ["Al", "Sb"], "cell": [[0.0, 3.0907, 3.0907], [3.0907, 0.0, 3.0907], [3.0907, 3.0907, 0.0]], "positions": [[0.0, 0.0, 0.0], [1.5453, 1.5453, 1.5453]]}, "struck_atom_of_the_primitive_cell": 1, "supercell_in_primitive_vectors": [[-5, 2, 2], [-2, 5, -1], [2, 1, -5]], "struck_atom_of_the_supercell": {"number": 1, "starts_at": [16.999, -10.817, -1.545]}, "supercell_after_the_kick_of_20.6_eV": {"symbols": ["Al", "Sb", "Al", "Sb", "Al", "Sb", "Al", "Sb", "Al", "Sb", "Al", "Sb", "Al", "Sb", "Al", "Sb", "Al", "Sb", "Al", "Sb", "Al", "Sb", "Al", "Sb", "Al", "Sb", "Al", "Sb", "Al", "Sb", "Al", "Sb", "Al", "Sb", "Al", "Sb", "Al", "Sb", "Al", "Sb", "Al", "Sb", "Al", "Sb", "Al", "Sb", "Al", "Sb", "Al", "Sb", "Al", "Sb", "Al", "Sb", "Al", "Sb", "Al", "Sb", "Al", "Sb", "Al", "Sb", "Al", "Sb", "Al", "Sb", "Al", "Sb", "Al", "Sb", "Al", "Sb", "Al", "Sb", "Al", "Sb", "Al", "Sb", "Al", "Sb", "Al", "Sb", "Al", "Sb", "Al", "Sb", "Al", "Sb", "Al", "Sb", "Al", "Sb", "Al", "Sb", "Al", "Sb", "Al", "Sb", "Al", "Sb", "Al", "Sb", "Al", "Sb", "Al", "Sb", "Al", "Sb", "Al", "Sb", "Al", "Sb", "Al", "Sb", "Al", "Sb", "Al", "Sb", "Al", "Sb", "Al", "Sb", "Al", "Sb", "Al", "Sb", "Al", "Sb", "Al", "Sb", "Al", "Sb", "Al", "Sb", "Al", "Sb", "Al", "Sb", "Al", "Sb", "Al", "Sb", "Al", "Sb"], "cell": [[12.3627, -9.272, -9.272], [12.3627, -9.272, 9.272], [-12.3627, -9.272, 9.272]], "positions": [[15.64, -12.33, -3.18], [17.57, -8.8, -2.12], [15.46, -15.44, -0.01], [17.06, -13.87, 1.45], [15.44, -18.52, 3.09], [17.01, -16.98, 4.62], [18.54, -15.44, 3.05], [20.08, -13.92, 4.63], [15.43, -21.61, 6.19], [17.0, -20.09, 7.72], [9.28, -9.29, -6.17], [10.82, -7.73, -4.64], [9.28, -12.39, -3.06], [10.84, -10.83, -1.54], [12.36, -9.29, -3.11], [13.77, -7.58, -1.6], [9.28, -15.46, 0.05], [10.88, -13.87, 1.52], [12.47, -12.34, -0.05], [14.13, -10.72, 1.34], [9.1, -18.63, 3.27], [10.75, -17.02, 4.66], [12.33, -15.47, 3.1], [13.93, -13.89, 4.57], [15.5, -12.35, 2.99], [17.0, -10.84, 4.63], [9.28, -21.77, 6.16], [10.77, -20.12, 7.7], [12.33, -18.54, 6.19], [13.9, -16.98, 7.69], [15.46, -15.43, 6.15], [17.01, -13.92, 7.73], [9.34, -24.85, 9.3], [10.8, -23.2, 10.81], [6.18, -9.26, -3.1], [7.74, -7.74, -1.55], [3.08, -15.45, 0.0], [4.62, -13.91, 1.56], [6.17, -12.37, 0.0], [7.73, -10.83, 1.53], [9.28, -9.29, -0.02], [10.82, -7.75, 1.54], [3.08, -18.59, 3.11], [4.47, -16.85, 4.66], [6.2, -15.43, 3.13], [7.73, -13.85, 4.63], [9.31, -12.35, 3.06], [10.9, -10.81, 4.56], [12.48, -9.29, 2.98], [13.92, -7.76, 4.64], [5.53, -20.6, 6.84], [7.69, -16.86, 7.9], [9.22, -15.43, 6.16], [10.8, -13.91, 7.72], [12.38, -12.38, 6.15], [13.94, -10.86, 7.73], [6.27, -21.62, 9.09], [7.7, -20.13, 10.81], [9.24, -18.59, 9.28], [10.79, -17.0, 10.78], [-0.04, -12.37, -0.01], [1.51, -10.8, 1.5], [3.07, -9.28, -0.05], [4.64, -7.78, 1.5], [6.18, -6.22, -0.02], [7.75, -4.69, 1.51], [-0.01, -15.44, 3.09], [1.45, -13.79, 4.59], [3.07, -12.32, 3.06], [4.61, -10.81, 4.63], [6.18, -9.29, 3.08], [7.74, -7.76, 4.62], [2.95, -15.27, 6.17], [4.62, -13.87, 7.74], [6.17, -12.33, 6.19], [7.75, -10.81, 7.7], [9.33, -9.29, 6.14], [10.88, -7.81, 7.74], [3.19, -18.1, 9.16], [4.68, -16.86, 10.95], [6.19, -15.28, 9.42], [7.78, -13.79, 10.9], [9.3, -12.33, 9.27], [10.84, -10.82, 10.83], [6.19, -18.56, 12.38], [7.72, -16.99, 13.91], [-0.01, -6.18, -0.02], [1.54, -4.66, 1.54], [3.11, -3.11, 0.02], [4.66, -1.58, 1.59], [-3.11, -12.38, 3.09], [-1.6, -10.79, 4.63], [-0.04, -9.28, 3.07], [1.51, -7.76, 4.63], [3.06, -6.29, 3.03], [4.61, -4.79, 4.54], [-3.09, -15.45, 6.18], [-1.59, -13.86, 7.72], [-0.06, -12.29, 6.19], [1.5, -10.8, 7.77], [3.06, -9.28, 6.2], [4.63, -7.75, 7.73], [6.19, -6.23, 6.17], [7.83, -4.81, 7.75], [-0.08, -15.38, 9.3], [1.54, -13.88, 10.83], [3.08, -12.33, 9.29], [4.63, -10.8, 10.83], [6.19, -9.28, 9.26], [7.73, -7.77, 10.84], [3.06, -15.38, 12.45], [4.64, -13.86, 13.95], [6.18, -12.3, 12.41], [7.75, -10.81, 13.96], [3.11, -18.57, 15.45], [4.63, -17.01, 17.01], [0.06, -0.04, 0.02], [1.57, 1.55, 1.57], [-3.09, -6.18, 3.1], [-1.54, -4.65, 4.66], [0.0, -3.11, 3.1], [1.55, -1.58, 4.65], [-6.17, -12.36, 6.18], [-4.66, -10.79, 7.74], [-3.1, -9.24, 6.2], [-1.54, -7.7, 7.75], [0.04, -6.16, 6.2], [1.66, -4.59, 7.66], [-3.12, -12.34, 9.29], [-1.64, -10.81, 10.92], [-0.06, -9.27, 9.34], [1.53, -7.71, 10.82], [-3.08, -15.49, 12.37], [-1.5, -13.97, 13.9], [-0.02, -12.35, 12.38], [1.53, -10.79, 13.91], [0.02, -15.5, 15.46], [1.54, -13.91, 17.0], [-6.19, -6.18, 6.2], [-4.64, -4.66, 7.76], [-6.2, -9.27, 9.31], [-4.65, -7.75, 10.89], [-6.16, -12.49, 12.36], [-4.82, -11.01, 14.11]]}}, "run_times": ["r²SCAN relaxation of the crystal's own cell in VASP (2 atoms): 74 s on 16 vCPUs (Intel Xeon).", "r²SCAN relaxation in VASP (144 atoms): 1,142 s on 32 vCPUs (AMD EPYC).", "a leg of a r²SCAN trajectory in VASP, 32 runs (144 atoms): 338 to 3,687 s each on 32 vCPUs (AMD EPYC, Intel Xeon).", "r²SCAN relaxation after a trajectory, in VASP, 4 runs (144 atoms): 358 to 527 s each on 32 vCPUs (AMD EPYC).", "single points in VASP (r²SCAN, PBEsol, RPBE), 3 runs (144 atoms): 152 to 188 s each on 32 vCPUs (AMD EPYC, Intel Xeon).", "single point in VASP (r²SCAN), 7 runs (144 atoms): 196 to 1,447 s each on 32 vCPUs (AMD EPYC, Intel Xeon).", "single points in VASP (r²SCAN, HSE06), 3 runs (144 atoms): 1,407 to 1,751 s each on 32 vCPUs (AMD EPYC, Intel Xeon).", "r²SCAN single point in VASP, with Bader's charges by critic2 (144 atoms): 187 s on 32 vCPUs (AMD EPYC)."]}